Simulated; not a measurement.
{"formula": "LiPbYF6", "space_group": "P-31c", "property": "refractive index and optical absorption", "method": {"name": "r²SCAN with spin–orbit coupling, by independent particles, with the shift that would give HSE06's gap without the coupling, and without excitons, local fields or phonons", "program": "dft", "known_error": "In our tests it missed 15 measured gaps of compounds of Tl, Pb or Bi by 0.4 eV on average, mostly too low, and eight refractive indices were 4% too high."}, "notes": ["Each transition is smeared by 0.1 eV, which limits how well an onset is placed.", "In our tests on five halides of Tl or Pb, HSE06's gap with the coupling was 0.4 to 1.0 eV narrower than the measured one.", "The remaining notes are on the crystal's structure and ground state.", "The gap of a halide in r²SCAN is typically 25 to 35% too narrow, by our tests.", "With spin–orbit coupling a gap in r²SCAN is usually too narrow, so it needn't be nearer the real one than the gap without."], "values": {"refractive_index_at_long_wavelengths": 1.58, "electronic_permittivity": 2.49, "refractive_index_at_589_nm": 1.6, "refractive_index_at_589_nm_by_polarisation": {"across c": 1.6, "along c": 1.59}, "birefringence_at_long_wavelengths": 0.004, "birefringence_at_589_nm": 0.004, "abbe_number": 45, "onset_of_direct_absorption_at_1_per_μm_eV": 6.17, "onset_above_band_gap_eV": 0.02, "onset_of_direct_absorption_at_10_per_μm_eV": 6.25, "direct_absorption_at_589_nm_per_μm": 0, "efficiency_of_an_ideal_solar_cell_0.5_μm_thick_by_direct_absorption_percent": 0.0}, "structure": {"cell": {"a": 5.517, "c": 10.565}, "sites": [["Li", "2c", "1/3", "2/3", 0.25], ["Pb", "2b", 0, 0, 0], ["Y", "2d", "2/3", "1/3", 0.25], ["F", "12i", 0.0161, 0.3664, 0.1411]], "relaxed_in": "r²SCAN", "starting_structure": "a calculated one from the Alexandria database"}, "ground_state": {"method": "r²SCAN", "program": "dft", "energy_above_hull_meV_per_atom": 116, "magnetic_order": "none"}, "notes_on_the_results": {"notes": ["Every transition is moved up by 0.93 eV, which without the coupling would make the least direct gap 6.82 eV, as in HSE06. The coupling narrows r²SCAN's least direct gap by 0.65 eV, to 5.24 eV, which the shift makes 6.17 eV. It narrows r²SCAN's band gap by 0.64 eV, and the same change turns the 6.79 eV in HSE06 into 6.15 eV.", "Up to 13 eV, the mean ε₂, smoothed by 0.1 eV, has 5 peaks, of which the lowest in energy and the most prominent are 3.0 at 6.6 eV, 3.7 at 8.3 eV, 2.6 at 10.7 eV and 1.4 at 12.3 eV.", "Without the coupling, by the same functional and shift, absorption would reach 1 per μm at 6.84 eV, which is 0.05 eV above its band gap of 6.79 eV; the index at 589 nm would be 1.58; the Abbe number would be 51.1; a film's efficiency would be 0.0%."]}, "run_times": {"this_property": ["r²SCAN single point (18 atoms, 48 k-points): 16 s on 4 vCPUs (Intel Xeon).", "HSE06 single point with band energies (18 atoms, 32 k-points, bands at 1 k-point): 24 s on 16 vCPUs (Intel Xeon).", "r²SCAN+SOC single point with band energies (18 atoms, 48 k-points, with a search for the band edges over many further k-points): 12 s on 16 vCPUs (Intel Xeon).", "r²SCAN+SOC single point with independent-particle optics (18 atoms, 75 k-points, 4,800-point k-mesh for the optics, 284 bands): 17 min on 16 vCPUs (Intel Xeon).", "r²SCAN single point with independent-particle optics (18 atoms, 75 k-points, 4,800-point k-mesh for the optics, 142 bands): 94 s on 16 vCPUs (Intel Xeon).", "r²SCAN single point with independent-particle optics (18 atoms, 75 k-points, 142 bands, k·p interpolation between the k-points): 86 s on 4 vCPUs (Intel Xeon).", "Together these used 5.2 vCPU-hours."]}}